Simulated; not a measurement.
{"formula": "PbSbO2At", "space_group": "Cmcm", "property": "band gap", "method": {"name": "HSE06, without phonons or spin–orbit coupling, but for the values that name the coupling", "program": "dft", "known_error": "In our tests on ten halides of Tl or Pb, HSE06 without spin–orbit coupling missed the measured gap by 0.3 eV on average, either way."}, "notes": ["The change that spin–orbit coupling makes to the gap is from HSE06 made self-consistent with it.", "In our tests on five halides of Tl or Pb, HSE06's gap with the coupling was 0.4 to 1.0 eV narrower than the measured one.", "Coordinates of k are in the reciprocal axes of the conventional cell.", "The remaining notes are on the crystal's structure and ground state.", "Nearly all the compounds of At from which the hull is built are copies of like elements' compounds, so a missing competing phase is likelier than usual.", "Spin–orbit coupling, left out unless a result names it, is strong in At. In our r²SCAN tests it raised four astatides' formation energies by 0.2 eV per At atom, lowered KAtF₄'s by as much, and narrowed the astatides' gaps by up to 0.9 eV."], "structure": {"cell": {"a": 5.856, "b": 14.081, "c": 5.586}, "sites": [["Pb", "4c", 0, 0.0982, 0.25], ["Sb", "4c", 0, 0.4325, 0.25], ["O", "8e", 0.2805, 0, 0], ["At", "4c", 0, 0.757, 0.25]], "relaxed_in": "r²SCAN", "starting_structure": "a guess, made by putting other elements into another crystal's structure, with its cell estimated from like compounds, by learned potentials and a fit to DFT's volumes"}, "values": {"band_gap_eV": 2.11, "gap_type": "indirect", "valence_top_at": "zone-boundary point k = (0.5, 0.5, 0.5)", "conduction_bottom_at": "Γ", "least_direct_gap_eV": 2.65, "least_direct_gap_at": "Γ", "band_gap_with_spin_orbit_eV": 1.57, "least_direct_gap_with_spin_orbit_eV": 1.79}, "ground_state": {"method": "r²SCAN", "program": "dft", "energy_above_hull_meV_per_atom": 0, "band_gap_eV": 1.75, "band_gap_with_spin_orbit_eV": 1.25, "magnetic_order": "none"}, "run_times": {"this_property": ["HSE06 single point with band energies, 2 runs (10 atoms): 18 s (48 k-points, bands at 4 k-points) and 20 s (3×3×3 k-mesh, bands at 3 k-points) on 16 vCPUs.", "HSE06+SOC single point with band energies (10 atoms, 3×3×3 k-mesh, bands at 3 k-points): 5.8 min on 16 vCPUs (Intel Xeon).", "Together these used 1.7 vCPU-hours."]}}